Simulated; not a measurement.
{"material": "amorphous SiO₂/largely crystalline HfO₂ with an oxide layer of 50% Ge and 50% In", "family": "dipole layers between amorphous silica and largely crystalline hafnia", "design": {"dopant": "In", "codopant": "Ge", "share": 50}, "added_cations_1e14_per_cm2": {"Ge": 3.63, "In": 3.63}, "method": "Learned potentials made this structure. NEP89 quenched the two films, and PET-MAD relaxed them, and then, with every mass set to 25 u, melted the middle of the stack at 5000 K, held it at 3200 K for 4.5 ps, cooled it to 1400 K in 9 ps and then to 100 K, and relaxed it. r²SCAN at 500 eV (PAW, Γ point, dipole correction) then relaxed it for up to 12 steps, towards 0.12 eV/Å. Atoms tagged 0 stayed where the potentials put them, and those tagged 2 moved as one body. The undoped stacks' and crystalline oxides' values were calculated beforehand in the DFT code, with the same PAW files. A threshold shift is the vacuum step of a blank, which is the same stack with a layer of HfO₂, less this stack's.", "check_against_measurements": "This method missed its check: for six elements, differences between mean shifts were 0.32 V off, where 0.25 was allowed and predicting no change gives 0.44. That supports a large change's direction, and not its size. The other quantities are unchecked. No measured shift was compared for Ge. No measured shift was compared for In.", "limits": "There is no silicon channel, gate metal or fixed charge, and the layer was put at the interface by hand. The potentials have no explicit long-range electrostatics. PET-MAD's energies favour large dipoles more than r²SCAN's do, so it probably exaggerates differences between layers. The slab's free faces can set its gap. The melt's height is fixed by an assumed volume for each oxide, which the added thickness mostly repeats.", "note": "This is one small glass. Its step scatters from glass to glass by 0.6 to 1.2 V, depending on the layer, so only the mean of many is a prediction. A state's shares are as the DFT code divides it among the atoms, and another division would give other shares.", "zero_of_the_shifts": "The blank only adds HfO₂ to HfO₂, which should shift nothing, yet its vacuum step lies 0.26 ± 0.05 V from that of the stack with no layer, for an unknown cause. So the zero of these shifts is unsure by about that much, and those from the blank were mostly more negative than the measured ones. This layer's mean shift is negative from the blank and positive from the stack with no layer, so the calculation doesn't show which way it moves a threshold.", "threshold_shift_of_all_cells_V": {"mean": -0.031, "standard_error": 0.067, "cells": 126, "mean_from_the_stack_with_no_layer": 0.234}, "r2SCAN": {"vacuum_step_hafnia_less_silica_eV": -1.824, "slab_gap_eV": 2.73, "highest_filled_state_shares": {"O": 0.94, "Si": 0.04, "Hf": 0.0, "In": 0.02, "Ge": 0.0}, "lowest_empty_state_shares": {"O": 0.52, "Si": 0.02, "Hf": 0.04, "In": 0.37, "Ge": 0.06}, "threshold_shift_V": 0.557, "largest_force_left_eV_per_angstrom": 0.075, "dopants": {"Ge": {"effective_coordination_number": 4.17, "oxygen_bond_angstrom": 1.781, "share_of_its_oxygens_on_Si": 0.27, "share_of_its_oxygens_on_Hf": 0.6}, "In": {"effective_coordination_number": 4.48, "oxygen_bond_angstrom": 2.107, "share_of_its_oxygens_on_Si": 0.44, "share_of_its_oxygens_on_Hf": 0.44}}, "Si_O_Si_bridges": 42, "oxygens_on_one_Si": 12, "O_O_bonds": 0}, "structure_from_the_learned_potentials": {"cell_angstrom": [10.5, 10.5, 29.0], "elements": "O O Si O O O O O O Si Si O Si Si Si O O O Si O O O Si O O O Si Si O O Si O O O Si O Si O O Si O O O O O Si O Si O Si Si O O Si Si Si O O O O O Si O O O O Si Si O O O O Hf O O Hf Hf O O Hf O O O Hf O O O O O O O O O Hf O O O Hf Hf O O Hf O Hf O O Hf O Hf O Hf O O O Hf O Hf Hf O O O O O Hf Hf O Hf Hf Hf Hf O O O O O O Hf O O O O Hf O O O In O O O Ge Ge O O O O O In O Ge In O Ge O O In O", "tags": "0111101110000010111110111110000101101110001000100110001101101110110101012112212111112221121122221122211112222121211112222211211211111122112222221111111111111111111111", "positions_angstrom": [[4.499, 5.243, 8.026], [1.984, 2.695, 9.683], [2.708, 5.217, 11.729], [6.667, 6.023, 12.755], [5.64, 5.349, 10.491], [5.368, 9.921, 7.856], [6.82, 1.232, 13.283], [9.34, 0.186, 10.538], [9.744, 6.057, 10.857], [0.792, 3.009, 8.677], [7.914, 2.068, 6.402], [8.447, 5.785, 8.536], [2.76, 0.124, 5.662], [0.438, 2.083, 5.892], [8.775, 6.84, 9.788], [2.792, 8.955, 5.249], [9.985, 6.669, 13.546], [9.585, 8.227, 9.328], [0.042, 6.835, 12.057], [7.585, 7.462, 10.742], [10.405, 8.43, 11.77], [0.823, 3.657, 5.507], [4.254, 8.779, 12.958], [6.232, 0.851, 9.86], [1.21, 9.864, 10.133], [8.448, 2.358, 11.794], [2.016, 2.331, 11.249], [3.788, 9.513, 8.05], [1.086, 4.467, 7.958], [6.609, 2.054, 5.397], [2.963, 7.455, 6.079], [3.839, 7.978, 14.36], [4.731, 3.863, 5.772], [4.024, 5.702, 12.553], [4.443, 4.699, 9.548], [4.02, 1.155, 5.243], [10.242, 6.152, 15.057], [0.546, 7.289, 15.955], [5.42, 8.213, 12.035], [8.201, 5.135, 7.079], [9.337, 1.757, 5.649], [6.716, 5.608, 6.51], [0.547, 1.836, 11.718], [8.079, 3.522, 7.106], [2.84, 0.066, 7.281], [6.01, 0.874, 8.272], [2.92, 9.015, 12.082], [5.057, 2.26, 5.93], [9.622, 5.495, 6.308], [9.662, 1.764, 10.859], [8.205, 2.236, 13.448], [3.342, 8.028, 7.556], [1.396, 0.926, 5.202], [5.08, 5.308, 6.497], [2.662, 10.008, 10.82], [5.496, 5.125, 12.105], [7.493, 1.018, 7.593], [2.998, 1.028, 11.402], [1.53, 6.227, 12.085], [1.676, 6.366, 6.096], [3.037, 5.303, 10.152], [6.92, 7.561, 12.235], [9.911, 2.735, 9.561], [4.261, 6.503, 5.699], [3.672, 9.626, 9.654], [5.502, 3.594, 12.62], [0.707, 5.04, 6.446], [10.205, 9.307, 10.413], [0.707, 1.94, 7.474], [0.415, 4.728, 15.059], [5.08, 1.998, 7.543], [4.566, 3.148, 9.857], [9.063, 4.682, 22.259], [5.591, 10.375, 19.919], [4.157, 7.918, 16.847], [3.811, 2.095, 23.365], [7.311, 2.096, 23.367], [5.951, 9.565, 15.808], [5.56, 6.044, 23.74], [3.669, 9.753, 15.779], [2.067, 10.064, 20.18], [9.218, 7.294, 19.412], [2.158, 4.804, 20.184], [7.393, 6.548, 19.446], [0.307, 8.818, 21.983], [9.064, 3.239, 23.789], [3.811, 8.817, 21.98], [2.043, 2.904, 16.512], [9.955, 1.222, 17.17], [3.815, 6.096, 21.781], [9.357, 1.96, 19.625], [0.419, 9.374, 18.094], [7.305, 8.816, 21.982], [9.056, 9.93, 22.266], [7.309, 6.097, 21.781], [9.056, 0.796, 23.739], [1.727, 1.816, 19.169], [0.325, 6.209, 19.683], [5.559, 9.934, 22.269], [7.316, 3.567, 21.973], [2.06, 3.237, 23.783], [0.281, 0.356, 19.429], [7.345, 1.32, 15.724], [7.37, 4.616, 15.721], [9.54, 1.723, 14.192], [0.311, 6.098, 21.78], [5.564, 4.684, 22.258], [5.56, 0.799, 23.746], [0.308, 7.341, 23.369], [9.039, 10.046, 20.195], [3.81, 7.342, 23.369], [3.97, 10.275, 17.78], [9.055, 8.485, 23.794], [5.568, 5.045, 20.121], [8.917, 3.628, 18.625], [3.756, 5.047, 18.134], [5.534, 3.903, 18.459], [0.309, 2.094, 23.363], [2.059, 6.042, 23.736], [3.813, 3.566, 21.971], [2.059, 0.795, 23.736], [0.307, 0.847, 21.78], [8.81, 3.563, 16.631], [7.562, 0.874, 19.761], [7.306, 7.341, 23.37], [8.938, 4.921, 20.162], [2.188, 3.62, 18.452], [2.059, 9.929, 22.264], [5.718, 9.046, 18.096], [3.71, 6.363, 19.696], [5.388, 7.602, 19.51], [4.094, 2.562, 18.897], [7.013, 2.624, 18.957], [0.323, 4.549, 18.368], [3.817, 0.847, 21.782], [2.059, 8.485, 23.792], [3.592, 0.72, 19.559], [7.314, 5.069, 18.065], [7.307, 0.847, 21.783], [0.311, 3.567, 21.969], [5.556, 8.488, 23.798], [2.063, 4.681, 22.258], [9.06, 6.044, 23.738], [5.562, 3.241, 23.784], [3.354, 5.316, 15.283], [3.817, 3.338, 15.506], [7.423, 10.406, 17.978], [4.476, 1.328, 15.466], [1.994, 7.245, 19.375], [0.378, 8.964, 16.431], [8.511, 0.412, 16.627], [7.756, 3.658, 14.076], [4.598, 10.19, 13.726], [8.702, 6.197, 15.658], [6.059, 6.336, 15.439], [5.649, 3.747, 16.419], [7.508, 7.948, 15.455], [9.158, 9.392, 15.895], [4.348, 6.674, 15.548], [0.057, 2.8, 15.648], [2.419, 3.634, 12.136], [5.987, 0.609, 14.748], [7.139, 7.743, 17.668], [1.722, 9.799, 15.658], [5.764, 2.173, 11.22], [7.612, 8.368, 13.432]]}, "structure_after_r2SCAN": {"cell_angstrom": [10.5, 10.5, 29.0], "elements": "O O Si O O O O O O Si Si O Si Si Si O O O Si O O O Si O O O Si Si O O Si O O O Si O Si O O Si O O O O O Si O Si O Si Si O O Si Si Si O O O O O Si O O O O Si Si O O O O Hf O O Hf Hf O O Hf O O O Hf O O O O O O O O O Hf O O O Hf Hf O O Hf O Hf O O Hf O Hf O Hf O O O Hf O Hf Hf O O O O O Hf Hf O Hf Hf Hf Hf O O O O O O Hf O O O O Hf O O O In O O O Ge Ge O O O O O In O Ge In O Ge O O In O", "tags": "0111101110000010111110111110000101101110001000100110001101101110110101012112212111112221121122221122211112222121211112222211211211111122112222221111111111111111111111", "positions_angstrom": [[4.499, 5.243, 8.026], [1.962, 2.688, 9.698], [2.673, 5.21, 11.718], [6.666, 6.002, 12.675], [5.618, 5.287, 10.469], [5.368, 9.921, 7.856], [6.706, 1.174, 13.13], [9.313, 0.198, 10.46], [9.745, 6.09, 10.795], [0.792, 3.009, 8.677], [7.914, 2.068, 6.402], [8.447, 5.785, 8.536], [2.76, 0.124, 5.662], [0.438, 2.083, 5.892], [8.768, 6.864, 9.734], [2.792, 8.955, 5.249], [9.899, 6.716, 13.45], [9.561, 8.245, 9.257], [0.026, 6.871, 11.992], [7.556, 7.465, 10.658], [10.396, 8.465, 11.692], [0.823, 3.657, 5.507], [4.168, 8.671, 12.795], [6.234, 0.851, 9.855], [1.172, 9.899, 10.027], [8.352, 2.325, 11.68], [1.956, 2.329, 11.262], [3.788, 9.513, 8.05], [1.086, 4.467, 7.958], [6.609, 2.054, 5.397], [2.963, 7.455, 6.079], [3.741, 7.891, 14.2], [4.731, 3.863, 5.772], [3.999, 5.718, 12.511], [4.413, 4.659, 9.529], [4.02, 1.155, 5.243], [10.127, 6.052, 14.906], [0.439, 7.115, 15.879], [5.321, 8.097, 11.862], [8.201, 5.135, 7.079], [9.337, 1.757, 5.649], [6.716, 5.608, 6.51], [0.464, 1.88, 11.703], [8.079, 3.522, 7.106], [2.84, 0.066, 7.281], [6.01, 0.874, 8.272], [2.811, 8.947, 11.974], [5.057, 2.26, 5.93], [9.622, 5.495, 6.308], [9.613, 1.772, 10.792], [8.119, 2.126, 13.326], [3.342, 8.028, 7.556], [1.396, 0.926, 5.202], [5.08, 5.308, 6.497], [2.597, 10.013, 10.769], [5.464, 5.107, 12.081], [7.493, 1.018, 7.593], [2.896, 1.003, 11.432], [1.499, 6.228, 12.07], [1.676, 6.366, 6.096], [3.009, 5.266, 10.143], [6.849, 7.543, 12.122], [9.888, 2.764, 9.524], [4.261, 6.503, 5.699], [3.661, 9.664, 9.646], [5.384, 3.587, 12.633], [0.707, 5.04, 6.446], [10.18, 9.328, 10.327], [0.707, 1.94, 7.474], [0.27, 4.619, 14.806], [5.08, 1.998, 7.543], [4.526, 3.108, 9.853], [8.931, 4.449, 22.036], [5.462, 10.153, 19.716], [4.022, 7.777, 16.678], [3.68, 1.862, 23.142], [7.18, 1.863, 23.144], [5.814, 9.425, 15.652], [5.429, 5.811, 23.517], [3.552, 9.64, 15.599], [1.933, 9.88, 19.969], [9.091, 7.06, 19.204], [2.037, 4.576, 19.959], [7.261, 6.333, 19.241], [0.176, 8.585, 21.76], [8.932, 3.006, 23.566], [3.679, 8.584, 21.757], [1.954, 2.778, 16.247], [9.814, 1.129, 17.041], [3.684, 5.863, 21.558], [9.212, 1.773, 19.489], [0.29, 9.225, 17.902], [7.174, 8.583, 21.759], [8.924, 9.697, 22.044], [7.178, 5.864, 21.558], [8.925, 0.563, 23.516], [1.614, 1.619, 18.916], [0.201, 5.98, 19.456], [5.427, 9.701, 22.046], [7.184, 3.334, 21.75], [1.929, 3.004, 23.56], [0.147, 0.193, 19.239], [7.234, 1.165, 15.539], [7.251, 4.504, 15.553], [9.432, 1.549, 14.05], [0.18, 5.865, 21.557], [5.432, 4.451, 22.035], [5.428, 0.566, 23.523], [0.176, 7.108, 23.146], [8.904, 9.842, 19.975], [3.678, 7.109, 23.146], [3.847, 10.117, 17.588], [8.924, 8.252, 23.571], [5.441, 4.816, 19.897], [8.794, 3.398, 18.407], [3.642, 4.854, 17.907], [5.41, 3.691, 18.215], [0.178, 1.861, 23.14], [1.928, 5.809, 23.513], [3.682, 3.333, 21.748], [1.928, 0.562, 23.513], [0.176, 0.614, 21.557], [8.707, 3.433, 16.415], [7.43, 0.673, 19.546], [7.174, 7.108, 23.148], [8.809, 4.689, 19.942], [2.084, 3.425, 18.203], [1.928, 9.696, 22.041], [5.58, 8.859, 17.912], [3.588, 6.144, 19.479], [5.257, 7.386, 19.314], [3.975, 2.374, 18.706], [6.893, 2.411, 18.702], [0.208, 4.323, 18.146], [3.686, 0.614, 21.559], [1.928, 8.252, 23.569], [3.453, 0.536, 19.352], [7.185, 4.873, 17.844], [7.175, 0.614, 21.56], [0.18, 3.334, 21.746], [5.425, 8.255, 23.575], [1.932, 4.448, 22.035], [8.928, 5.811, 23.515], [5.43, 3.008, 23.561], [3.203, 5.209, 15.102], [3.718, 3.231, 15.169], [7.312, 10.219, 17.766], [4.357, 1.205, 15.27], [1.864, 7.027, 19.207], [0.269, 8.813, 16.247], [8.413, 0.276, 16.447], [7.709, 3.563, 13.922], [4.555, 10.078, 13.532], [8.58, 6.086, 15.488], [5.921, 6.215, 15.261], [5.523, 3.599, 16.179], [7.386, 7.833, 15.304], [9.067, 9.27, 15.711], [4.212, 6.556, 15.366], [-0.049, 2.702, 15.442], [2.386, 3.626, 12.156], [5.875, 0.462, 14.574], [7.012, 7.567, 17.494], [1.605, 9.639, 15.463], [5.743, 2.158, 11.22], [7.462, 8.406, 13.321]]}, "run_times": ["melt and quench of 2 cells with the learned potential PET-MAD, 64 runs (166 atoms): 2,093 to 8,731 s each on 4 vCPUs (AMD EPYC, Intel Xeon).", "r²SCAN relaxation, 128 runs (166 atoms): 123 to 1,197 s each on 16 vCPUs (AMD EPYC, Intel Xeon).", "HSE06 single point, 4 runs (166 atoms): 577 to 977 s each on 16 vCPUs (AMD EPYC, Intel Xeon)."]}